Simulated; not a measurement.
{"formula": "C24H24FeN6O2Se2", "space_group": "P-1", "property": "electric field gradients and quadrupole couplings", "method": {"name": "r²SCAN+rVV10", "program": "dft", "known_error": "In our tests on 74 crystals, none a known magnet or with a U, 83 quadrupole couplings lay typically 10% from the measured ones, but small ones can be far off, and in four salts with nearly degenerate d orbitals Fe's Mössbauer splittings were mostly 1.6 to 3 times too large."}, "notes": ["The gradients are for atoms at rest. Vzz is the tensor's principal value of largest size. A coupling is the size of eQVzz/h, for the isotope's tabulated quadrupole moment Q (Stone, IAEA, INDC(NDS)-0833, 2021). A site's number counts its element's sites in the structure's order.", "The gradients are those of the magnetic state, whose order, uneven filling of the orbitals or slight distortion can give a site a gradient or an asymmetry that the structure's symmetry forbids. Where it makes a site's atoms differ, the largest is given. An NQR line leaves out the hyperfine field of that order, which would split it.", "Our tests had no ²H, and no ¹⁴N in a molecule. Where water or a CH₃, NH₃ or NH₄ group turns, a measured coupling is an average, and can be far smaller.", "The remaining notes are on the crystal's structure and ground state.", "Without a U, the gap in r²SCAN+rVV10 of a compound with moments on an open d shell can be several times too narrow.", "r²SCAN+rVV10 can choose the wrong magnetic order, or give one to a crystal that really has none."], "caution": "Some of these results are doubtful; see the notes after them.", "values": {"sites": {"N1": {"Vzz_1e21_V_per_m2": -8.44, "asymmetry": 0.26, "Vzz_axis": "at 59° to its shortest bond (to C)", "isotope": "14N", "quadrupole_coupling_size_MHz": 4.17, "highest_NQR_line_MHz": 3.4}, "N2": {"Vzz_1e21_V_per_m2": -3.38, "asymmetry": 0.02, "Vzz_axis": "towards a neighbouring C", "isotope": "14N", "quadrupole_coupling_size_MHz": 1.67, "highest_NQR_line_MHz": 1.26}, "N3": {"Vzz_1e21_V_per_m2": -7.37, "asymmetry": 0.22, "Vzz_axis": "at 59° to its shortest bond (to C)", "isotope": "14N", "quadrupole_coupling_size_MHz": 3.64, "highest_NQR_line_MHz": 2.93}, "H1": {"Vzz_1e21_V_per_m2": 2.83, "asymmetry": 0.08, "isotope": "2H", "quadrupole_coupling_size_MHz": 0.196, "highest_NQR_line_MHz": 0.151}, "H2": {"Vzz_1e21_V_per_m2": 2.31, "asymmetry": 0.19, "isotope": "2H", "quadrupole_coupling_size_MHz": 0.16, "highest_NQR_line_MHz": 0.127}, "H3": {"Vzz_1e21_V_per_m2": 2.76, "asymmetry": 0.09, "isotope": "2H", "quadrupole_coupling_size_MHz": 0.19, "highest_NQR_line_MHz": 0.147}, "H4": {"Vzz_1e21_V_per_m2": 2.82, "asymmetry": 0.07, "isotope": "2H", "quadrupole_coupling_size_MHz": 0.195, "highest_NQR_line_MHz": 0.15}, "H5": {"Vzz_1e21_V_per_m2": 2.87, "asymmetry": 0.04, "isotope": "2H", "quadrupole_coupling_size_MHz": 0.198, "highest_NQR_line_MHz": 0.151}, "H6": {"Vzz_1e21_V_per_m2": 2.7, "asymmetry": 0.08, "isotope": "2H", "quadrupole_coupling_size_MHz": 0.187, "highest_NQR_line_MHz": 0.144}, "H7": {"Vzz_1e21_V_per_m2": 2.78, "asymmetry": 0.05, "isotope": "2H", "quadrupole_coupling_size_MHz": 0.192, "highest_NQR_line_MHz": 0.146}, "H8": {"Vzz_1e21_V_per_m2": 2.74, "asymmetry": 0.07, "isotope": "2H", "quadrupole_coupling_size_MHz": 0.189, "highest_NQR_line_MHz": 0.145}, "H9": {"Vzz_1e21_V_per_m2": 2.81, "asymmetry": 0.07, "isotope": "2H", "quadrupole_coupling_size_MHz": 0.194, "highest_NQR_line_MHz": 0.149}, "H10": {"Vzz_1e21_V_per_m2": 2.77, "asymmetry": 0.08, "isotope": "2H", "quadrupole_coupling_size_MHz": 0.191, "highest_NQR_line_MHz": 0.147}, "H11": {"Vzz_1e21_V_per_m2": 2.72, "asymmetry": 0.06, "isotope": "2H", "quadrupole_coupling_size_MHz": 0.188, "highest_NQR_line_MHz": 0.144}, "H12": {"Vzz_1e21_V_per_m2": 2.88, "asymmetry": 0.05, "isotope": "2H", "quadrupole_coupling_size_MHz": 0.199, "highest_NQR_line_MHz": 0.152}, "Fe": {"Vzz_1e21_V_per_m2": 16.3, "asymmetry": 0.34}, "C1": {"Vzz_1e21_V_per_m2": 3.09, "asymmetry": 0.68}, "C2": {"Vzz_1e21_V_per_m2": 2.95, "asymmetry": 0.67}, "C3": {"Vzz_1e21_V_per_m2": 3.04, "asymmetry": 0.75}, "C4": {"Vzz_1e21_V_per_m2": 2.54, "asymmetry": 0.41}, "C5": {"Vzz_1e21_V_per_m2": 3.08, "asymmetry": 0.04}, "C6": {"Vzz_1e21_V_per_m2": -3.43, "asymmetry": 0.12}, "C7": {"Vzz_1e21_V_per_m2": 2.55, "asymmetry": 0.43}, "C8": {"Vzz_1e21_V_per_m2": 3.79, "asymmetry": 0.08}, "C9": {"Vzz_1e21_V_per_m2": 3.97, "asymmetry": 0.07}, "C10": {"Vzz_1e21_V_per_m2": 2.96, "asymmetry": 0.84}, "C11": {"Vzz_1e21_V_per_m2": 3.74, "asymmetry": 0.08}, "C12": {"Vzz_1e21_V_per_m2": 2.91, "asymmetry": 0.14}, "O": {"Vzz_1e21_V_per_m2": -15.2, "asymmetry": 0.97, "isotope": "17O", "quadrupole_coupling_size_MHz": 9.4, "highest_NQR_line_MHz": 2.5}, "Se": {"Vzz_1e21_V_per_m2": 54.7, "asymmetry": 0.05}}}, "structure": {"cell": {"a": 8.467, "b": 8.696, "c": 9.03, "alpha": 93.65, "beta": 111.52, "gamma": 97.17}, "sites": [["N", "2i", 0.0594, 0.7511, 0.3842], ["N", "2i", 0.1591, 0.8346, 0.056], ["N", "2i", 0.1858, 0.1582, 0.2145], ["H", "2i", 0.0297, 0.3254, 0.1868], ["H", "2i", 0.0529, 0.1471, 0.7592], ["H", "2i", 0.0509, 0.5738, 0.2191], ["H", "2i", 0.0834, 0.9205, 0.5663], ["H", "2i", 0.2586, 0.7814, 0.7845], ["H", "2i", 0.3337, 0.1359, 0.7814], ["H", "2i", 0.3296, 0.5258, 0.7157], ["H", "2i", 0.3392, 0.2446, 0.9569], ["H", "2i", 0.36, 0.0048, 0.2621], ["H", "2i", 0.365, 0.0452, 0.9593], ["H", "2i", 0.4756, 0.3901, 0.6254], ["H", "2i", 0.4479, 0.8514, 0.4718], ["Fe", "1a", 0, 0, 0], ["C", "2i", 0.0994, 0.6142, 0.3461], ["C", "2i", 0.1178, 0.8092, 0.5387], ["C", "2i", 0.1467, 0.2905, 0.2657], ["C", "2i", 0.1985, 0.5272, 0.4601], ["C", "2i", 0.216, 0.7317, 0.6606], ["C", "2i", 0.2231, 0.7219, 0.0566], ["C", "2i", 0.2454, 0.38, 0.4124], ["C", "2i", 0.2556, 0.5889, 0.621], ["C", "2i", 0.2982, 0.1299, 0.8862], ["C", "2i", 0.3305, 0.1105, 0.3089], ["C", "2i", 0.3926, 0.326, 0.5103], ["C", "2i", 0.4355, 0.1903, 0.4569], ["O", "2i", 0.1185, 0.0791, 0.8388], ["Se", "2i", 0.3145, 0.5509, 0.0493]], "relaxed_in": "r²SCAN+rVV10", "starting_structure": "a measured one from the Crystallography Open Database"}, "ground_state": {"method": "r²SCAN+rVV10", "program": "dft", "energy_above_hull_meV_per_atom": 230, "magnetic_order": "ferromagnetic", "kind_of_order_is_decided_in_this_method": false}, "notes_on_the_results": {"notes": ["By Löwdin's projections, N1's p orbital along the axis of Vzz holds 1.56 electrons, and the two across it 1.17 each on average; N2's p orbital along the axis of Vzz holds 1.45 electrons, and the two across it 1.27 each on average; N3's p orbital along the axis of Vzz holds 1.57 electrons, and the two across it 1.18 each on average. These counts move charge from anions to cations, so they compare only between sites with like neighbours, and to about 0.03 electron. In our tests such counts followed large changes of a gradient, but not always those of about 10%.", "Where the asymmetry is near 1, Vzz's sign and axis say little.", "The remaining notes are on the crystal's structure and ground state.", "Its volume ends 5% smaller than in the measured structure from which it began. The calculation leaves out thermal and zero-point expansion.", "The magnetic order is undecided, since the lowest states are too close to rank with confidence. The spins lie 8.5 Å or more apart and hardly couple, so they would be paramagnetic at all but the lowest temperatures."]}, "run_times": {"this_property": ["r²SCAN+rVV10 single point with electric field gradients (59 atoms, 72 k-points, spin-polarised): 3.2 min on 16 vCPUs (Intel Xeon).", "r²SCAN+rVV10 single point (59 atoms, 72 k-points, spin-polarised): 5.7 min on 16 vCPUs (Intel Xeon).", "Together these used 2.4 vCPU-hours."]}}